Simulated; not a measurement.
{"formula": "Mg5SeS4", "space_group": "I4/mmm", "property": "spin–orbit splittings at the band edges", "method": {"name": "r²SCAN with spin–orbit coupling", "program": "dft", "known_error": "In our tests on 11 semiconductors with no atom heavier than tellurium, r²SCAN's split-off energies were typically 5% under the measured ones (in Carrier and Wei, arXiv:cond-mat/0403409), while its gaps are usually too narrow, and its spin splittings have had only one test against measurement (Sakano et al., arXiv:1205.3005)."}, "notes": ["The bands, and so the gap, were made self-consistent with spin–orbit coupling, with no atom moved.", "The crystal has an inversion, which with time reversal keeps every level twofold, so no band's spins are split.", "Coordinates of k are in the reciprocal axes of the conventional cell.", "The remaining notes are on the crystal's structure and ground state.", "The gap in r²SCAN is typically 20 to 30% too narrow, by our tests."], "values": {"r²SCAN_gap_without_the_coupling_eV": 3.22, "r²SCAN_gap_with_the_coupling_eV": 3.15, "valence_top_at": "Γ", "conduction_bottom_at": "zone-boundary point k = (0.5, 0.5, 0)", "valence_split_off_energy_eV": 0.18, "valence_spin_splitting_meV": 0, "valence_spin_splitting_coefficient_α_eV_Å": 0, "conduction_spin_splitting_meV": 0, "conduction_spin_splitting_coefficient_α_eV_Å": 0}, "structure": {"cell": {"a": 3.722, "c": 26.273}, "sites": [["Mg", "2a", 0, 0, 0], ["Mg", "4e", 0, 0, 0.2003], ["Mg", "4e", 0, 0, 0.3964], ["Se", "2b", 0, 0, 0.5], ["S", "4e", 0, 0, 0.1018], ["S", "4e", 0, 0, 0.2989]], "relaxed_in": "r²SCAN", "starting_structure": "a calculated one from the Alexandria database"}, "ground_state": {"method": "r²SCAN", "program": "dft", "energy_above_hull_meV_per_atom": 13, "magnetic_order": "none"}, "notes_on_the_results": {"notes": ["Without the coupling, the valence edge at Γ has three levels within 32 meV. With it, the second pair of levels there lies 32 meV lower than the first, and the third 200 meV lower. That fits one threefold level which the crystal field has split, with a split-off energy of 183 meV, though the levels' orbitals weren't examined.", "Without the coupling, the conduction edge isn't a threefold level that lies clear of the other bands, so it gets no split-off energy."]}, "run_times": {"this_property": ["r²SCAN+SOC single point with band energies (10 atoms, 49 k-points, with a search for the band edges): 36 s on 16 vCPUs (AMD EPYC)."]}}